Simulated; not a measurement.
{"formula": "CaLaFeTiO6", "space_group": "Pc", "property": "piezoelectric response", "method": {"name": "r²SCAN+U (U = 2.5 eV on Fe and 1.4 eV on Ti), from the Berry phases and stresses of strained cells, the Born charges and the vibrations at Γ, at 0 K, with those charges from Berry phases, and with the electronic permittivity in HSE06, in its magnetic order", "program": "dft", "known_error": "In our tests of r²SCAN on three crystals like wurtzite, d₃₃ was 2 to 20% from the measured one, and a soft crystal's coefficients, or those whose electrons' and atoms' parts largely cancel, can be much further off; none of those tests was on a magnet."}, "notes": ["Perturbation theory here doesn't take r²SCAN with spin, so the electronic permittivity, on which k² and g rest in part, is HSE06's. In our tests HSE06's electronic permittivity was 5% below the measured one in MnO, and 7 to 25% below PBEsol+U's in four oxides.", "The coefficients are the independent ones of one domain, in Voigt's notation, with x along a and y in the plane of a and b. e is for a held strain, and d for a free crystal. Both change sign in the inverted crystal.", "The remaining notes are on the crystal's structure and ground state.", "In our tests on oxides, the gap in r²SCAN with a U missed measured ones by 0.5 eV on average, and was about as often too wide as too narrow.", "r²SCAN+U can choose the wrong magnetic order, or give one to a crystal that really has none."], "structure": {"cell": {"a": 5.474, "b": 5.533, "c": 9.497, "beta": 125.18}, "sites": [["Ca", "2a", 0, 0.2071, 0], ["La", "2a", 0.4849, 0.2808, 0.5007], ["Fe", "2a", 0.7397, 0.2508, 0.2497], ["Ti", "2a", 0.2419, 0.2497, 0.7516], ["O", "2a", 0.0672, 0.0318, 0.2889], ["O", "2a", 0.4032, 0.4649, 0.2071], ["O", "2a", 0.4827, 0.0372, 0.7122], ["O", "2a", 0.5682, 0.2658, 0.9963], ["O", "2a", 0.9227, 0.2293, 0.5038], ["O", "2a", 0.9966, 0.456, 0.7921]], "relaxed_in": "r²SCAN+U (U = 2.5 eV on Fe and 1.4 eV on Ti)", "starting_structure": "a calculated one from the Materials Project"}, "values": {"largest_longitudinal_e_C_per_m2": 0.5, "largest_longitudinal_d_pC_per_N": 3.1, "largest_shear_d_pC_per_N": 4.5, "size_of_hydrostatic_d_pC_per_N": 0.8, "largest_longitudinal_g_mV_m_per_N": 8.1, "largest_thickness_coupling_k2_percent": 0.2, "largest_shear_thickness_coupling_k2_percent": 0.5, "largest_clamped_film_e31f_C_per_m2": 0.74, "largest_harvesting_figure_GPa": 1.4, "e_C_per_m2": {"e11": 0.49, "e12": -0.54, "e13": -0.16, "e15": -0.1, "e24": 0.05, "e26": 0.03, "e31": -0.01, "e32": 0.02, "e33": 0.25, "e35": -0.05}, "d_pC_per_N": {"d11": 3.0, "d12": -2.9, "d13": -0.7, "d15": -0.9, "d24": 0.4, "d26": 0.4, "d31": -0.4, "d32": -0.2, "d33": 1.1, "d35": -0.5}, "elastic_constants_GPa": {"C11": 313, "C12": 126, "C13": 132, "C22": 286, "C23": 119, "C33": 301, "C44": 109, "C55": 101, "C66": 85.6, "C15": -1.1, "C25": 1.1, "C35": -0.8, "C46": -0.9}}, "ground_state": {"method": "r²SCAN+U", "program": "dft", "energy_above_hull_meV_per_atom": 13, "magnetic_order": "antiferromagnetic"}, "notes_on_the_results": {"notes": ["The longitudinal e is largest in size along (x, y, z) = (−0.99, 0.00, 0.10), at −0.50 C/m². Of that, +0.08 comes from the electrons with the atoms held, and −0.58 from the atoms' shifts, to which the vibration at 171 cm⁻¹ (40% La, 33% O and 12% Ca, by kinetic energy) gives −0.38.", "A plate's most nearly longitudinal thickness vibration has a coupling k² of up to 0.2%, with the plate's normal along (x, y, z) = (−1.00, 0.00, 0.09). Along it, the static permittivity with the cell held is 42.7, and the stiffness against stretching is 314 GPa. A shear thickness vibration's k² is up to 0.5%, with the normal along (x, y, z) = (0.80, 0.59, −0.09). Its motion is along (x, y, z) = (−0.57, 0.82, −0.01), with an e of 0.39 C/m² in size and a stiffness at zero field of 86.6 GPa. The static permittivity along that normal is 43.4.", "In a film that its substrate holds in the plane, the transverse coefficient e₃₁,f, which is the charge on its faces for a stretch in the plane, is up to 0.74 C/m² in size, with the film's normal along (x, y, z) = (−1.00, 0.00, 0.07). With that normal, e₃₁,f is +0.74 C/m² for a stretch along (x, y, z) = (0.00, 1.00, 0.00), against +0.40 for one across that. Of the +0.74, −0.04 comes from the electrons with the atoms held, and +0.78 from the atoms' shifts, to which the vibration at 91 cm⁻¹ (88% La, by kinetic energy) gives +0.56. The harvesting figure e₃₁,f²/ε is up to 1.4 GPa, with the normal along (x, y, z) = (−1.00, 0.00, 0.06), where e₃₁,f is 0.73 C/m² in size and the film's relative permittivity is 42.7.", "In size, the largest longitudinal d is 3.1 pC/N, along (x, y, z) = (−0.99, 0.00, 0.11). The largest voltage coefficient g of a plate with electrodes on its faces, which is d over the free crystal's permittivity, both along its normal, is 8.1 mV m/N, along (x, y, z) = (−1.00, 0.00, 0.10). The largest shear coefficient of any cut is 4.5 pC/N in size, with the field along (x, y, z) = (0.81, 0.59, −0.07), and the shear in a plane that contains the field. The hydrostatic coefficient, which is the polarisation that an equal pressure on all sides gives, is 0.8 pC/N in size.", "For comparison, the crystal was relaxed again and calculated wholly in PBEsol, with a U of 3.5 eV on Fe. Its volume there is 1.5% smaller. Its gap on the k-mesh is then 1.91 eV. That gives a largest longitudinal e of 0.59 C/m² and d of 4.2 pC/N. That relaxation, and any run in PBEsol with phonons or Berry phases, count in this record's times, but not in its values."]}, "run_times": {"this_property": ["r²SCAN+U finite-difference Γ-point phonons with their ground state (40 atoms, 32 k-points, spin-polarised): 46 min on 16 vCPUs (AMD EPYC).", "r²SCAN+U single point with Berry-phase polarisation, 70 runs (40 atoms, spin-polarised): from 25 s (45 k-points) to 1.7 min (54 k-points) on 16 vCPUs, summing to 80 min.", "HSE06 single point (40 atoms, 12 k-points, spin-polarised): 95 s on 16 vCPUs (AMD EPYC).", "HSE06 DFPT permittivity and Born charges with their ground state (40 atoms, 12 k-points, further k-points of its own for the field's response, spin-polarised): 14 min on 32 vCPUs (AMD EPYC).", "PBEsol+U single point, 2 runs (40 atoms, spin-polarised): 22 s (24 k-points) and 65 s (96 k-points) on 16 vCPUs (AMD EPYC).", "PBEsol+U relaxation (40 atoms, 24 k-points, spin-polarised, 6 steps): 34 s on 16 vCPUs (AMD EPYC).", "PBEsol+U single point with band energies, 2 runs (40 atoms, 96 k-points, spin-polarised): 92 s (bands at 28 k-points) and 2.4 min (bands at 73 k-points) on 16 vCPUs (AMD EPYC).", "PBEsol+U DFPT Γ-point phonons, permittivity and Born charges with their ground state (40 atoms, 32 k-points, further k-points of its own for the field's response, spin-polarised): 13 min on 16 vCPUs (AMD EPYC).", "PBEsol+U single point with Berry-phase polarisation, 9 runs (40 atoms, 96 k-points, spin-polarised): 42 s to 1.7 min each on 16 vCPUs (AMD EPYC), summing to 12 min.", "Together these used 49 vCPU-hours."]}}